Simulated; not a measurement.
{"formula": "K2GeF6", "space_group": "P-3m1", "property": "point defect", "of": {"defect": "interstitial H"}, "method": {"name": "DD-RSH-CAM supercell at one k-point, with the atoms held where r²SCAN left them after a search in PBEsol, and corrected for its size", "program": "VASP 6.6.1, with our DFT code for the band gap and the permittivities, and pydefect 0.10.1 for the correction", "known_error": "Hydrogen's levels were 0.13 eV from measured ones on average in eight semiconductors, though in wide gaps it came out deep where a shallow state is also seen."}, "notes": ["Charges from +1 to −1 were calculated, in a supercell of 54 atoms whose images lie 9.7 Å apart. There, at one mean-value k-point, away from Γ, VASP relaxed ten defect structures with PBEsol, and then, with r²SCAN, the best at each charge that the defect held. A relaxation stops, often at its first step in the second functional, once it is predicted to gain under 4 meV more in the first or 8 meV in the second, and that gain is counted. One that runs out of steps may have up to 50 meV left. The size correction (after Kumagai and Oba) uses a static permittivity of 5.7 to 7.5 by axis.", "Only its likeliest places were calculated, so a lower one may have been missed. Only the nearest neighbours are listed, so longer bonds may be left out.", "In our tests on seven alkali halides, DD-RSH-CAM's gap was within 0.45 eV of the measured one in five, and 0.8 and 1.3 eV too wide in the two fluorides. So this gap may be too wide, and levels may lie nearer one edge or both than is given.", "The remaining notes are on the crystal's structure and ground state.", "The gap of a halide in r²SCAN is typically 25 to 35% too narrow, by our tests."], "caution": "Some of these results are doubtful; see the notes after them.", "values": {"host_band_gap_eV": 13.48, "stable_charges": [1, -1], "transition_levels": [{"charges": "+1/-1", "above_valence_band_eV": 9.63, "below_conduction_band_eV": 3.84}]}, "structure": {"cell": {"a": 5.61, "c": 4.614}, "sites": [["K", "2d", "1/3", "2/3", 0.2991], ["Ge", "1a", 0, 0, 0], ["F", "6i", 0.1539, 0.8461, 0.7805]], "relaxed_in": "r²SCAN", "starting_structure": "a measured one from the Crystallography Open Database"}, "ground_state": {"method": "r²SCAN", "program": "our DFT code", "energy_above_hull_meV_per_atom": 0, "magnetic_order": "none"}, "notes_on_the_results": {"notes": ["VASP then ran DD-RSH-CAM on three of the defect's structures and on the perfect cell, with the atoms held. Those are the states that were stable in r²SCAN or might become so, and the hybrid hasn't tested any other charge. The valence-band top is the perfect cell's highest level, moved by r²SCAN's step from its k-point to the true top, and the gap of 13.5 eV is DD-RSH-CAM's by our DFT code. DD-RSH-CAM's share of exact exchange falls from 100% at short range to 49% at long range, which is the inverse of the crystal's electronic permittivity, and is half way between at 0.3 Å.", "As the Fermi level rises through the gap, the defect's charge goes from +1 to −1. (+1/−1) lies 9.63 eV above the valence-band top and 3.84 eV below the conduction-band bottom. It takes more than one electron at once (negative U), and there the charge 0 lies 0.89 eV higher.", "Counting from the valence-band top, the study from r²SCAN's energies, in HSE06's gap of 8.7 eV, has (+1/−1) at 6.27 eV. That puts (+1/−1) 2.47 eV below HSE06's conduction-band bottom.", "At a charge of +1, it has 2 F at 1.12 to 1.18 Å. At a charge of −1, it has 1 Ge at 1.50 Å and 1 F at 1.63 Å, and one F atom has moved 1.0 Å away from it.", "At a charge of −1, DD-RSH-CAM leaves a force of 1.6 eV/Å, net of any in the perfect cell, on an atom, so that state might gain up to some tenths of an eV by relaxing."]}, "run_times": {"this_property": ["Our DFT code, r²SCAN DFPT permittivity and Born charges with their ground state (9 atoms, 80 k-points, further k-points of its own for the field's response): 13 s on 4 vCPUs (AMD EPYC).", "Our DFT code, RPA@r²SCAN dielectric matrix at one q-point with its ground state (9 atoms, 9 k-points, 1,129 empty bands, 150 eV screening cutoff): 15 s on 16 vCPUs (AMD EPYC).", "Our DFT code, DD-RSH-CAM single point (9 atoms, 48 k-points): 17 s on 16 vCPUs (AMD EPYC).", "Our DFT code, DD-RSH-CAM's screened stand-in single point with band energies (9 atoms, 48 k-points, bands at 2 k-points): 20 s on 16 vCPUs (AMD EPYC).", "Our DFT code, r²SCAN single point (9 atoms, 80 k-points): 5 s on 4 vCPUs (AMD EPYC).", "Our DFT code, HSE06 single point with band energies (9 atoms, 48 k-points, bands at 2 k-points): 18 s on 16 vCPUs (AMD EPYC).", "Our DFT code, r²SCAN single point with band energies (9 atoms, 175 k-points, bands at 4 k-points): 7 s on 4 vCPUs (AMD EPYC).", "Our DFT code, r²SCAN DFPT Γ-point phonons, permittivity and Born charges with their ground state (9 atoms, 80 k-points, further k-points of its own for the field's response): 13 s on 16 vCPUs (AMD EPYC).", "pydefect, finite-size charge corrections, 12 runs: 2 to 3 s each on 4 vCPUs, summing to 26 s.", "Its runs, timed or not, include those on the perfect crystal, and the semilocal search for the defect's structures."]}}